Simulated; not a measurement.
{"formula": "Ag6AuSn2", "space_group": "C2/c", "property": "pair of antisites", "of": {"defect": "Ag and Sn on each other's sites", "charge": 0}, "method": {"name": "r²SCAN supercell, relaxed in a fixed cell", "program": "dft", "known_error": "It wasn't checked against measurement; in our tests larger cells changed it by up to 0.52 eV, and may change it by more where the two atoms aren't neighbours or leave their sites."}, "notes": ["Two nearby atoms of unlike elements, from among Ag, Au and Sn, were exchanged in a supercell of 72 atoms that repeats every 10.8 Å, and all atoms were relaxed in the fixed cell.", "An element's sites are numbered in the order in which the structure lists them.", "The values leave out spin–orbit coupling.", "The remaining notes are on the crystal's structure and ground state.", "r²SCAN puts grey tin, the reference for Sn, about 0.1 eV per atom too far below white tin, the metal (against the real difference in Mehl et al., arXiv:2010.07168). So a metal's formation energy can be about 0.1 eV too high for each Sn atom, as our fit to measured intermetallics also finds, with a wide scatter. That changes its energy above the hull only where elemental Sn is a competing phase."], "values": {"energy_to_exchange_two_nearby_atoms_eV": -0.05}, "structure": {"cell": {"a": 10.819, "b": 10.125, "c": 7.528, "beta": 123.7}, "sites": [["Ag", "8f", 0.0354, 0.1331, 0.4639], ["Ag", "8f", 0.0933, 0.4053, 0.1772], ["Ag", "8f", 0.2296, 0.3419, 0.6275], ["Au", "4e", 0, 0.6736, 0.25], ["Sn", "8f", 0.1949, 0.0966, 0.9428]], "relaxed_in": "r²SCAN", "starting_structure": "a calculated one from the Alexandria database"}, "ground_state": {"method": "r²SCAN", "program": "dft", "energy_above_hull_meV_per_atom": 74, "magnetic_order": "none"}, "notes_on_the_results": {"notes": ["The cheapest pair is Ag2–Sn (2.89 Å), whose exchange takes −0.05 eV. Since that is below zero, the crystal is lower with some atoms exchanged than in this order.", "The mean distance to the atoms that were nearest to each site goes from 2.96 to 3.00 Å with Sn on Ag2's site (8 Ag and 2 Au, which end at 2.85 to 3.15 Å) and from 2.95 to 2.91 Å with Ag on Sn's site (6 Ag, 1 Sn and 2 Au, which end at 2.85 to 3.03 Å). The distances that shorten by 0.4 Å or more, to under 3.6 Å, are 3 Ag–Sn from 3.54 to 3.13 Å.", "One Au lies 6.8 Å away, about as far as the supercell reaches, yet its bond to one Ag, which is 5.2 Å from the defect, goes from 3.15 to 3.30 Å. So the distortion may be that of the defect and its copies together, and a lone one's may differ. A learned potential (PET-OMat) gave DFT its first guesses, and found no other low minimum by pushing the atoms around this pair, leaving aside any in which it goes back. Also relaxed: Ag3–Au (3.10 Å), 0.03 eV higher; Ag1–Au (3.09 Å), 0.08 eV higher; Ag2–Sn (3.15 Å), 0.14 eV higher; Ag1–Sn (2.96 Å), 0.15 eV higher; Ag2–Au (2.90 Å), 0.16 eV higher; Ag2–Au (3.05 Å), 0.16 eV higher; Ag1–Sn (3.03 Å), 0.17 eV higher; Ag3–Sn (2.84 Å), 0.17 eV higher; Ag1–Sn (2.95 Å), 0.17 eV higher; Ag3–Sn (2.93 Å), 0.18 eV higher; Au–Sn (2.89 Å), 0.35 eV higher; Au–Sn (2.93 Å), 0.42 eV higher. Part of that comparison is only on the relaxation's coarser k-points."]}, "run_times": {"this_property": ["The learned potential PET-OMat, relaxations of a supercell with an antisite pair (72 atoms, 13 defect positions): 33 s on 16 vCPUs (AMD EPYC).", "r²SCAN relaxation in a fixed cell, 14 runs (72 atoms, 16 k-points): from 81 s (4 steps) to 5.9 min (6 steps) on 16 vCPUs, summing to 44 min.", "r²SCAN single point, 34 runs: from 56 s (18 atoms, 480 k-points) to 10 min (72 atoms, 120 k-points) on 16 vCPUs, summing to 2.3 h.", "r²SCAN single point (18 atoms, 4×4×4 k-mesh): 33 s on 4 vCPUs (Intel Xeon).", "Together these used 49 vCPU-hours.", "Its runs, timed or not, include those on the perfect crystal."]}}